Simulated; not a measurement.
{"series": "Knocking Si, kicked with any ligands of its own, off Si(111), with one H on each top Si atom, along the normal, after a modification (H replaced by I)", "what_changes": "the coverage, and with it the site", "about": "These values are gathered from the members' own records, and the series may have further members that aren't given here. A pair of members is compared in the methods that have both. The methods disagree on it if two put it in opposite orders, each by more than any stated margin, and it's otherwise too close to tell if one is within that margin. Signs are counted likewise. A percentage is null where the mean size is within the margin. Agreement between methods doesn't show that they're right.", "quantities": [{"quantity": "the least kick that takes it off, in eV", "methods_and_checks": ["Molecular dynamics in r²SCAN in VASP, on few k-points, with each threshold found to within 3%. Where surfaces are compared, each has one site, chosen for its few bonds to the host, and beside a foreign atom if any is. It needn't be the easiest site. A group's atoms all get the same velocity, and the threshold for a recoil of just one of them could be quite different. A sample was searched again in other functionals. Three thresholds in r²SCAN were checked against electron-beam damage. A threshold's largest part is the energy to free an atom, which was checked by 24 elements' cohesive energies, without zero-point or spin–orbit terms. In r²SCAN those are a mean of 0.36 eV (6%) off, and the differences between elements 0.51 eV (25%), of which 94% have the right sign. The three thresholds meet the marks that were set beforehand, but those differences miss theirs, of 20%, so a comparison between elemental solids is rough."], "members": [{"member": "none: SiH from atom 45, with 3 bonds to Si", "r²SCAN": 8.51}, {"member": "1 in the cell, or 0.9 per nm²: SiI from atom 61, with 3 bonds to Si", "note": "A weaker kick tears the group apart, so this doesn't show how strongly its leading atom is held. Its own record lists doubts.", "r²SCAN": 30.0}, {"member": "3 in the cell, or 2.6 per nm²: SiI from atom 56, with 3 bonds to Si", "note": "Si leaves. A weaker kick tears the group apart, so this doesn't show how strongly its leading atom is held. Its own record lists doubts.", "r²SCAN": 28.4}, {"member": "6 in the cell, or 5.2 per nm²: SiI from atom 54, with 3 bonds to Si", "note": "Si leaves. A weaker kick tears the group apart, so this doesn't show how strongly its leading atom is held. Its own record lists doubts.", "r²SCAN": 28.4}, {"member": "9 in the cell, or 7.8 per nm²: SiI from atom 36, with 3 bonds to Si", "note": "Si leaves. A weaker kick tears the group apart, so this doesn't show how strongly its leading atom is held. Its own record lists doubts.", "r²SCAN": 28.3}]}, {"quantity": "the frozen removal energy, in eV", "methods_and_checks": ["In VASP, on few k-points. The energy to take the kicked atoms far away with every atom frozen, theirs and the slab's, as single points on the r²SCAN structure. The slab and the free atoms are each neutral, and each the lowest that a few starting spins led to. The other methods start from r²SCAN's electronic states, and only rVV10 has long-range dispersion. Nothing relaxes, so it's more than a desorption energy. It can't be measured."], "members": [{"member": "none: SiH from atom 45, with 3 bonds to Si", "r²SCAN": 6.95, "r²SCAN+rVV10": 7.11, "PBEsol": 6.85, "RPBE": 6.1, "HSE06": 7.1}, {"member": "1 in the cell, or 0.9 per nm²: SiI from atom 61, with 3 bonds to Si", "note": "Its own record lists doubts.", "r²SCAN": 6.33, "r²SCAN+rVV10": 6.62, "PBEsol": 6.18, "RPBE": 5.32, "HSE06": 6.45}, {"member": "3 in the cell, or 2.6 per nm²: SiI from atom 56, with 3 bonds to Si", "note": "Its own record lists doubts.", "r²SCAN": 6.32, "r²SCAN+rVV10": 6.62, "PBEsol": 6.17, "RPBE": 5.31, "HSE06": 6.44}, {"member": "6 in the cell, or 5.2 per nm²: SiI from atom 54, with 3 bonds to Si", "note": "Its own record lists doubts.", "r²SCAN": 5.98, "r²SCAN+rVV10": 6.35, "PBEsol": 5.9, "RPBE": 4.81, "HSE06": 6.08}, {"member": "9 in the cell, or 7.8 per nm²: SiI from atom 36, with 3 bonds to Si", "note": "Its own record lists doubts.", "r²SCAN": 5.62, "r²SCAN+rVV10": 6.05, "PBEsol": 5.61, "RPBE": 4.33, "HSE06": 5.73}], "agreement": {"margin": 0.1, "all methods": {"on_each_member's_sign": {"agree": 5, "disagree": 0}, "on_each_pair's_order": {"agree": 9, "disagree": 0, "too_close_to_tell": 1}}, "r²SCAN+rVV10 against r²SCAN": {"on_each_member's_sign": {"agree": 5, "disagree": 0}, "on_each_pair's_order": {"agree": 9, "disagree": 0, "too_close_to_tell": 1}, "mean_difference": 0.31, "mean_absolute_difference_as_percent_of_the_mean_size": 5.0, "mean_absolute_difference_in_changes_between_members_as_percent_of_their_mean_size": 20.6}, "PBEsol against r²SCAN": {"on_each_member's_sign": {"agree": 5, "disagree": 0}, "on_each_pair's_order": {"agree": 9, "disagree": 0, "too_close_to_tell": 1}, "mean_difference": -0.098, "mean_absolute_difference_as_percent_of_the_mean_size": 1.6, "mean_absolute_difference_in_changes_between_members_as_percent_of_their_mean_size": 11.6}, "RPBE against r²SCAN": {"on_each_member's_sign": {"agree": 5, "disagree": 0}, "on_each_pair's_order": {"agree": 9, "disagree": 0, "too_close_to_tell": 1}, "mean_difference": -1.07, "mean_absolute_difference_as_percent_of_the_mean_size": 17.1, "mean_absolute_difference_in_changes_between_members_as_percent_of_their_mean_size": 34.6}, "HSE06 against r²SCAN": {"on_each_member's_sign": {"agree": 5, "disagree": 0}, "on_each_pair's_order": {"agree": 9, "disagree": 0, "too_close_to_tell": 1}, "mean_difference": 0.12, "mean_absolute_difference_as_percent_of_the_mean_size": 1.9, "mean_absolute_difference_in_changes_between_members_as_percent_of_their_mean_size": 3.7}}}]}